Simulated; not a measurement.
{"formula": "BiOBr", "space_group": "P4/nmm", "property": "quasiparticle band gap", "method": {"name": "G₀W₀ from r²SCAN, without phonons or spin–orbit coupling, but for the values that name the coupling", "program": "dft", "known_error": "In our tests on nine simple compounds of Tl, Pb or Bi, G₀W₀ from r²SCAN was 0.3 eV too wide on average with spin–orbit coupling."}, "notes": ["For the gap with spin–orbit coupling, each band edge is moved as the coupling moves it in r²SCAN.", "Excitons absorb light below this gap: by some tens of meV in a covalent semiconductor, by up to several tenths of an eV in an oxide, and by 1 to 4 eV where molecular ions or separate groups, such as NO₂⁻ or VO₄³⁻, hold them.", "The DFT code gives the quasiparticle levels, and our own scripts extrapolate them in plane waves and k-points and interpolate them onto a denser mesh of k-points.", "Coordinates of k are in the reciprocal axes of the conventional cell."], "values": {"band_gap_eV": 3.54, "gap_type": "indirect", "valence_top_at": "near k = (0.4, 0, 0.5)", "conduction_bottom_at": "Z", "least_direct_gap_eV": 3.91, "least_direct_gap_at": "Z", "numerical_error_eV": 0.1, "quasiparticle_weight_at_valence_top": 0.78, "quasiparticle_weight_at_conduction_bottom": 0.82, "gap_between_the_same_states_in_r²SCAN_eV": 2.55, "gap_between_the_same_states_with_bare_exchange_eV": 8.9, "band_gap_with_spin_orbit_eV": 3.19, "least_direct_gap_with_spin_orbit_eV": 3.51}, "measured": ["The measured band gap is 2.92 eV, at an unstated temperature, taken here to be of the form with space group P4/nmm (quoted by Shi et al., Physical Review B, 2016).", "A measured gap includes the effects of vibrations and of spin–orbit coupling, which usually narrow it, and an optical one is lower again by the exciton's binding. Where the gap is indirect, a value that isn't said to be direct or indirect may be the lowest direct gap.", "Measured: band gap 2.8 eV.", "Measured: band gap 2.75 eV (indirect).", "Measured: optical gap 2.63 eV (powder, undoped solvothermal microspheres).", "Measured: smallest direct gap 3.0 eV (293 K, optical absorption)."], "structure": {"origin_choice": 2, "cell": {"a": 3.919, "c": 8.161}, "sites": [["Bi", "2c", 0.25, 0.25, 0.1525], ["O", "2a", 0.75, 0.25, 0], ["Br", "2c", 0.25, 0.25, 0.6576]], "relaxed_in": "r²SCAN+rVV10", "starting_structure": "a measured one from the Crystallography Open Database"}, "ground_state": {"method": "r²SCAN+rVV10", "program": "dft", "energy_above_hull_meV_per_atom": 0, "band_gap_eV": 2.51, "band_gap_with_spin_orbit_eV": 2.17, "magnetic_order": "none"}, "notes_on_the_results": {"notes": ["G₀W₀ starts from r²SCAN without rVV10, whose gap on this structure is 2.55 eV.", "On 64 k-points, with the screening and the empty bands cut off at 100 eV, G₀W₀'s gap is an unconverged 3.16 eV. Extrapolating the mesh, from 16 and 64 points, changes that by −0.01 eV. Extrapolating the basis, by runs with harder PAW files and cutoffs of up to 260 eV on a coarser mesh, and by a remainder that is fitted to higher cutoffs in small cells, changes it by +0.39 eV. An edge lies between the mesh's points, where the correction is interpolated. The numerical error is about ±0.10 eV, mostly from the basis."]}, "run_times": {"this_property": ["G₀W₀@r²SCAN quasiparticle energies with their ground state, 6 runs (6 atoms): from 8 s (4 k-points, 313 bands, 100 eV screening cutoff) to 31 s (4 k-points, 1,239 bands, 260 eV screening cutoff) on 4 vCPUs (Intel Xeon), summing to 1.8 min.", "r²SCAN+rVV10 single point with band energies (6 atoms, 64 k-points, bands at 6 k-points): 3 s on 4 vCPUs (AMD EPYC).", "r²SCAN single point, 2 runs (6 atoms): 3 s (64 k-points) and 5 s (294 k-points) on 4 vCPUs (AMD EPYC).", "r²SCAN single point with band energies, 3 runs (6 atoms, 64 k-points): from 3 s (bands at 2 k-points) to 6 s (bands at 71 k-points) on 4 vCPUs (AMD EPYC), summing to 13 s.", "r²SCAN+SOC single point with band energies (6 atoms, 64 k-points, with a search for the band edges over many further k-points): 4 s on 16 vCPUs (AMD EPYC).", "r²SCAN+rVV10 single point with band energies (6 atoms, 64 k-points, bands at 2 k-points): 3 s on 4 vCPUs (Intel Xeon 6975P-C).", "Together these used 10 vCPU-minutes."]}}